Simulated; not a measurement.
{"formula": "HfZrO4", "space_group": "P-4m2", "property": "electric field gradients and quadrupole couplings", "method": {"name": "r²SCAN", "program": "dft", "known_error": "In our tests on 74 crystals, 83 quadrupole couplings of various elements lay typically 10% from the measured ones, and within 25% four times in five, though small ones can be far off."}, "notes": ["The gradients are for atoms at rest. Vzz is the tensor's principal value of largest size. A coupling is the size of eQVzz/h, for the isotope's tabulated quadrupole moment Q (Stone, IAEA, INDC(NDS)-0833, 2021). A site's number counts its element's sites in the structure's order.", "Spin–orbit coupling is left out, which can move the gradients at and beside Hf. In our tests it moved some heavy elements' by next to nothing, and Bi's in Bi₂Se₃ by over half.", "The remaining notes are on the crystal's structure and ground state.", "The gap in r²SCAN is typically 20 to 30% too narrow, by our tests."], "values": {"sites": {"Hf": {"Vzz_1e21_V_per_m2": 16.2, "asymmetry": 0.0, "isotope": "177Hf", "quadrupole_coupling_size_MHz": 1316, "highest_NQR_line_MHz": 282}, "Zr": {"Vzz_1e21_V_per_m2": 5.67, "asymmetry": 0.0, "isotope": "91Zr", "quadrupole_coupling_size_MHz": 24.1, "highest_NQR_line_MHz": 7.24}, "O1": {"Vzz_1e21_V_per_m2": 0.64, "asymmetry": 0.52, "Vzz_axis": "at right angles to c", "isotope": "17O", "quadrupole_coupling_size_MHz": 0.393, "highest_NQR_line_MHz": 0.113}, "O2": {"Vzz_1e21_V_per_m2": 1.09, "asymmetry": 0.08, "Vzz_axis": "at right angles to c", "isotope": "17O", "quadrupole_coupling_size_MHz": 0.672, "highest_NQR_line_MHz": 0.201}}}, "structure": {"cell": {"a": 3.589, "c": 5.215}, "sites": [["Hf", "1a", 0, 0, 0], ["Zr", "1c", 0.5, 0.5, 0.5], ["O", "2g", 0, 0.5, 0.1951], ["O", "2g", 0, 0.5, 0.6979]], "relaxed_in": "r²SCAN", "starting_structure": "an ordered model of a disordered alloy, made by putting other elements into a structure from the Materials Project or the Crystallography Open Database and relaxing it with the learned potential PET-OMat"}, "ground_state": {"method": "r²SCAN", "program": "dft", "energy_above_hull_meV_per_atom": 38, "magnetic_order": "none"}, "notes_on_the_results": {"notes": ["By Löwdin's projections, O1's p orbital along the axis of Vzz holds 1.68 electrons, and the two across it 1.67 each on average; O2's p orbital along the axis of Vzz holds 1.68 electrons, and the two across it 1.66 each on average. These counts move charge from anions to cations, so they compare only between sites with like neighbours, and to about 0.03 electron. In our tests an imbalance of under 0.2 electron followed the gradient poorly."]}, "run_times": {"this_property": ["r²SCAN single point with electric field gradients (6 atoms, 576 k-points): 5 s on 4 vCPUs (AMD EPYC).", "r²SCAN single point (6 atoms, 576 k-points): 5 s on 4 vCPUs (AMD EPYC).", "Together these used 40 vCPU-seconds."]}}